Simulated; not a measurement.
{"formula": "VSe2", "space_group": "R-3m", "property": "orbital make-up of the electronic states", "method": {"name": "r²SCAN+rVV10, with Löwdin's projections of the states", "program": "our DFT code", "known_error": "In our tests on 61 crystals, our DFT code and VASP agreed within 0.05 eV on a centre and 1 point on a share nine times in ten, but another choice of orbitals often changes a share by 10 to 60% of itself, and typically moves a centre by 0.1 eV, or by 0.3 for an early metal's d and 0.7 for a metal's p."}, "notes": ["Our DFT code projects the states on free atoms' orbitals, made orthogonal by Löwdin's method, and our own script averages over energy, so counts and shares are approximate.", "A shell's centre is the mean energy of the middle 80% of its filled states, over all its element's atoms, and its marks are the means around their 10% and 90% points. Its count includes its share of the bonds, so a formally empty shell has one too.", "Energies are from the Fermi level, and states are counted down to −17 eV. A shell may have gaps between its marks, so its centre is a mean and needn't be a level. Weight in a distant band can pull a mark far out, and the centre too.", "Densities of states are of both spins, and are converged to about 5%, except beside narrow peaks and in dips. Those at the Fermi level are averaged over about 0.1 eV, so beside a steep edge they take in its tail.", "The rest of the states lies in shells that aren't named, such as most elements' outer s, or in no orbital, as between the atoms. Most metals' empty p shells aren't projected on, so their neighbours' counts and shares take in part of that weight.", "These states are calculated without spin–orbit coupling, which would split Se 4p.", "The remaining notes are on the crystal's structure and ground state.", "Without a U, r²SCAN+rVV10 can turn an insulating sulfide or selenide with moments into a metal, as r²SCAN did GaV₄S₈ in our tests, though most such metals had no gap in HSE06 either.", "r²SCAN+rVV10 can give a metal moments that are too large, or that the real one lacks, and can choose the wrong order."], "caution": "The crystal's structure or ground state is in some doubt; see the notes after the results.", "values": {"filled_shells": {"V 3d": {"electrons_per_atom": 3.8, "centre_eV": -2.52, "lower_mark_eV": -5.8, "upper_mark_eV": -0.6}, "Se 4p": {"electrons_per_atom": 4.4, "centre_eV": -3.26, "lower_mark_eV": -5.1, "upper_mark_eV": -1.4}}, "states_at_the_fermi_level_per_eV_per_atom": 0.44, "mean_states_per_eV_per_atom_in_ranges_from_the_fermi_level": {"−1.5 to 0 eV": 0.47, "−0.3 to 0 eV": 0.27, "0 to 0.3 eV": 0.84, "0 to 1.5 eV": 0.67}, "shares_at_the_fermi_level_percent": {"V 3d": 80, "Se 4p": 19, "the rest": 1}, "states_at_the_fermi_level_per_eV_per_atom_of_its_element": {"V 3d": 1.06, "Se 4p": 0.13}}, "structure": {"cell": {"a": 3.397, "c": 18.897}, "sites": [["V", "3a", 0, 0, 0], ["Se", "6c", 0, 0, 0.252]], "relaxed_in": "r²SCAN+rVV10", "starting_structure": "a calculated one from the Alexandria database"}, "ground_state": {"method": "r²SCAN+rVV10", "program": "our DFT code", "energy_above_hull_meV_per_atom": 17, "magnetic_order": "ferromagnetic", "kind_of_order_is_decided_in_this_method": false}, "notes_on_the_results": {"notes": ["Within 1.5 eV of the Fermi level the density of states, per eV and atom and averaged over about 0.1 eV, is highest (1.15) at +0.40 eV. It stays above half of that from +0.03 to +0.88 eV. Within 1.5 eV of the Fermi level it is lowest (0.24) at +1.35 eV.", "The remaining notes are on the crystal's structure and ground state.", "Another structure of this formula, one built by analogy with a form of TaSe₂, in space group R3m, lies 11 meV per atom below the crystal.", "Another structure of this formula, one from the Materials Project in space group P-3m1, lies 6 meV per atom below the crystal.", "The magnetic order is undecided, since the lowest states are too close to rank with confidence."]}, "run_times": {"this_property": ["Our DFT code, r²SCAN+rVV10 single point with density of states (3 atoms, 12×12×12 k-mesh, 23×23×23 k-mesh for the density of states, spin-polarised): 36 s on 16 vCPUs (Intel Xeon)."]}}